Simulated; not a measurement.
{"material": "Pmmn CuTe(001) on P4₂/mnm IrO₂(110)", "family": "joints between two conductors", "design": {"substrate": "IrO2", "film": "CuTe", "fit": 1}, "method": "One abrupt interface between two stoichiometric slabs in vacuum, at 0 K, with the film strained to the substrate. Indices are on the axes of each space group's standard setting. Each crystal was relaxed beforehand in r²SCAN+rVV10 in VASP. The learned potential PET-MAD ranked its faces and endings, and with D3 chose the arrangement, and but for magnetic metals and some other magnets set the film's thinning and inner displacements and each slab's far face, which DFT holds as they are. r²SCAN+rVV10 in our DFT code (PAW, 480 eV, dipole correction) relaxed up to 6 Å on each side of the interface, and the same atoms of each slab alone, for up to three pairs of endings. The values are those of the pair with the highest work of separation less the cost of its two cuts, which is the potential's less what the bare slabs gain in DFT.", "check_against_measurements": {"summary": "The works were compared with published values for 30 pairs. The 6 pairs of solid elements, whose values rest on estimated surface energies, were 0.27 J/m² off (root mean square), but the 24 of a metal on a carbide, nitride or boride, mostly measured as liquid drops and then raised by 28% (the median by which the solid metals' calculated surface energies exceed their liquids' measured surface tensions), were 1.3 J/m² too high on average, and their differences hardly beat predicting none (1.15 against 1.26 J/m²). The work functions of 41 faces, nearly all of elements, were 0.31 eV off, and 0.11 eV too low on average. Works between other compounds, and the distance, are unchecked. About a fifth of the library was added after this comparison: most of its magnets, ordered alloys and semimetals, every crystal of over 24 atoms, and those with Pr, Nd or a noble gas.", "properties": {"work of separation": {"bar": "missed, with an error in a change of 1.18 J/m², against a bar of 0.45 and 1.44 for predicting no change", "least_change_taken_as_resolved": "1.45 J/m²"}, "contact potential": {"bar": "missed, with an error in a change of 0.41 eV, against a bar of 0.30 and 0.82 for predicting no change", "least_change_taken_as_resolved": "0.45 eV"}}}, "warnings": ["Nothing tests how far the two crystals would react in time, or whether this interface could be grown. Other faces, endings or oxygen contents can give very different values."], "caution": "Some of these results are doubtful; see the notes after them.", "substrate": {"formula": "IrO2", "space_group": "P4_2/mnm", "lattice_lengths_A": [4.47, 4.47, 3.159], "face": "(110)", "cells_in_the_ending": 1, "outer_planes_before_relaxing": "O, Ir₂O₂ at 1.2 Å, O at 2.4 Å", "on_the_relaxed_bare_face": "each element's outermost atom lies at a depth of 0.0 Å for O and 1.2 Å for Ir", "bare_work_function_eV": 6.03}, "film": {"formula": "CuTe", "space_group": "Pmmn", "lattice_lengths_A": [3.195, 3.984, 7.101], "face": "(001)", "cells_in_the_ending": 1, "outer_planes_before_relaxing": "Te, Cu at 1.7 Å, Cu at 2.2 Å", "on_the_relaxed_bare_face": "each element's outermost atom lies at a depth of 0.0 Å for Te and 1.7 Å for Cu", "note": "The lattice lengths are the unstrained crystal's, and the bare levels the strained film's.", "bare_work_function_eV": 4.64}, "fit": "8 cells of CuTe(001) on 5 of IrO₂(110), with [100] along [1-10], in 99.8 Å² and 184 atoms; the film is strained by −0.9% and −1.1% in the plane and +0.8% along its normal", "values": {"work_of_separation_J_per_m2": 0.56, "shortest_distance_across_A": 2.38, "contact_potential_eV": -1.39}, "standard_errors": {}, "definitions": {"work_of_separation_J_per_m2": "The energy to part the interface into two relaxed slabs, with the film still strained.", "shortest_distance_across_A": "The shortest distance between an atom of the substrate and one of the film.", "contact_potential_eV": "The film's work function less the substrate's, on the bare faces that join."}, "search": ["the learned potential PET-MAD, with D3's dispersion, relaxed 32 placings, and has a work of separation of 0.61 J/m² for this one", "IrO₂ ends, before relaxing and in one cell of its face, in O, Ir₂O₂ at 1.2 Å, O at 2.4 Å", "CuTe ends, before relaxing and in one cell of its face, in Te, Cu at 1.7 Å, Cu at 2.2 Å"], "other_endings": [], "bonding": "shortest distance across 2.38 Å (Te–O, the film's atom first); contacts within 1.17 times their covalent radii and 0.7 Å of both atoms' shortest: Te–O 1.0 per nm² at 2.38 Å, Te–Ir 3.0 per nm² at 2.76–2.81 Å", "structure": {"cell_A": [[0.0, 6.322, 0.0], [-15.794, 0.0, 0.0], [0.0, 0.0, 38.4]], "symbols": "O Ir Ir O O O O Ir Ir O O O O Ir Ir O O O O Ir Ir O O O O Ir Ir O O O O Ir Ir O O O O Ir Ir O O O O Ir Ir O O O O Ir Ir O O O O Ir Ir O O O O Ir Ir O O O O Ir Ir O O O O Ir Ir O O O O Ir Ir O O O O Ir Ir O O O O Ir Ir O O O O Ir Ir O O O O Ir Ir O O O O Ir Ir O O O O Ir Ir O O O Te Cu Cu Te Te Cu Cu Te Te Cu Cu Te Te Cu Cu Te Te Cu Cu Te Te Cu Cu Te Te Cu Cu Te Te Cu Cu Te Te Cu Cu Te Te Cu Cu Te Te Cu Cu Te Te Cu Cu Te Te Cu Cu Te Te Cu Cu Te Te Cu Cu Te Te Cu Cu Te", "substrate_atoms": 120, "positions_from_the_learned_potential_A": [[-12.64, 0.02, 6.87], [-12.64, 3.18, 8.1], [-11.06, 0.02, 8.01], [-11.06, 1.98, 7.98], [-11.06, 4.38, 7.97], [-12.64, 0.01, 9.26], [-12.64, 3.14, 10.02], [-12.64, 6.32, 11.21], [-11.06, 3.16, 11.21], [-11.06, 5.11, 11.2], [-11.06, 1.21, 11.21], [-12.64, 3.16, 12.43], [-12.64, 0.0, 13.18], [-12.64, 3.16, 14.39], [-11.07, 6.32, 14.4], [-11.06, 1.95, 14.41], [-11.07, 4.37, 14.36], [-12.64, 6.28, 15.64], [-12.64, 3.23, 16.33], [-12.6, 0.05, 17.63], [-11.03, 3.2, 17.53], [-11.03, 5.15, 17.66], [-11.02, 1.25, 17.49], [-12.6, 3.08, 18.75], [-9.48, 0.02, 6.87], [-9.48, 3.18, 8.1], [-7.9, 0.02, 8.01], [-7.9, 1.98, 7.98], [-7.9, 4.38, 7.97], [-9.48, 0.01, 9.26], [-9.48, 3.14, 10.02], [-9.48, 6.32, 11.21], [-7.9, 3.16, 11.21], [-7.9, 5.11, 11.2], [-7.9, 1.21, 11.21], [-9.48, 3.16, 12.43], [-9.48, 0.0, 13.18], [-9.48, 3.16, 14.37], [-7.9, 6.32, 14.39], [-7.9, 1.94, 14.4], [-7.9, 4.37, 14.35], [-9.48, 6.27, 15.59], [-9.48, 3.23, 16.3], [-9.46, 0.04, 17.53], [-7.9, 3.19, 17.5], [-7.9, 5.14, 17.61], [-7.9, 1.25, 17.42], [-9.45, 3.1, 18.71], [-6.32, 0.02, 6.87], [-6.32, 3.18, 8.1], [-4.74, 0.02, 8.01], [-4.74, 1.98, 7.98], [-4.74, 4.38, 7.97], [-6.32, 0.01, 9.26], [-6.32, 3.14, 10.02], [-6.32, 6.32, 11.21], [-4.74, 3.16, 11.21], [-4.74, 5.11, 11.2], [-4.74, 1.21, 11.21], [-6.32, 3.16, 12.43], [-6.32, 0.0, 13.18], [-6.31, 3.16, 14.37], [-4.72, 6.32, 14.41], [-4.73, 1.95, 14.41], [-4.73, 4.37, 14.36], [-6.31, 6.27, 15.59], [-6.32, 3.23, 16.3], [-6.33, 0.04, 17.53], [-4.76, 3.2, 17.53], [-4.76, 5.15, 17.66], [-4.77, 1.25, 17.5], [-6.34, 3.1, 18.71], [-3.16, 0.02, 6.87], [-3.16, 3.18, 8.1], [-1.58, 0.02, 8.01], [-1.58, 1.98, 7.98], [-1.58, 4.38, 7.97], [-3.16, 0.01, 9.26], [-3.16, 3.14, 10.02], [-3.16, 6.32, 11.21], [-1.58, 3.16, 11.21], [-1.58, 5.11, 11.2], [-1.58, 1.21, 11.21], [-3.16, 3.16, 12.43], [-3.16, 0.0, 13.18], [-3.15, 3.16, 14.39], [-1.57, 6.32, 14.42], [-1.57, 1.95, 14.42], [-1.58, 4.37, 14.37], [-3.15, 6.28, 15.64], [-3.15, 3.23, 16.33], [-3.19, 0.05, 17.63], [-1.6, 3.21, 17.58], [-1.59, 5.16, 17.74], [-1.6, 1.25, 17.59], [-3.2, 3.08, 18.75], [-0.0, 0.02, 6.87], [-0.0, 3.18, 8.1], [-14.21, 0.02, 8.01], [-14.21, 1.98, 7.98], [-14.21, 4.38, 7.97], [-0.0, 0.01, 9.26], [-0.0, 3.14, 10.02], [-15.79, 6.32, 11.21], [-14.22, 3.16, 11.21], [-14.21, 5.11, 11.2], [-14.22, 1.21, 11.21], [0.0, 3.16, 12.43], [0.0, 0.0, 13.18], [-15.79, 3.16, 14.4], [-14.22, 6.32, 14.42], [-14.22, 1.95, 14.42], [-14.22, 4.37, 14.37], [-15.79, 6.29, 15.66], [-0.0, 3.23, 16.35], [-15.79, 0.05, 17.66], [-14.19, 3.21, 17.58], [-14.19, 5.16, 17.74], [-14.2, 1.25, 17.59], [-15.79, 3.08, 18.78], [-13.81, 1.84, 31.53], [-11.83, 1.85, 29.86], [-13.8, 0.28, 29.33], [-11.83, 0.27, 27.66], [-13.82, 1.79, 24.34], [-11.88, 1.71, 22.65], [-13.81, 0.08, 22.12], [-11.99, 0.43, 20.3], [-9.86, 1.84, 31.53], [-7.88, 1.85, 29.86], [-9.85, 0.28, 29.33], [-7.88, 0.27, 27.66], [-9.92, 1.75, 24.32], [-7.88, 1.7, 22.75], [-9.91, 0.12, 22.07], [-7.88, 0.46, 20.43], [-5.91, 1.84, 31.53], [-3.93, 1.85, 29.86], [-5.9, 0.28, 29.33], [-3.93, 0.27, 27.66], [-5.85, 1.76, 24.34], [-3.89, 1.71, 22.66], [-5.85, 0.12, 22.07], [-3.78, 0.42, 20.32], [-1.96, 1.84, 31.53], [-15.78, 1.85, 29.86], [-1.95, 0.28, 29.33], [-15.78, 0.27, 27.66], [-1.95, 1.79, 24.35], [-15.78, 1.67, 22.71], [-1.96, 0.08, 22.12], [-15.78, 0.33, 20.4], [-13.81, 5.01, 31.53], [-11.83, 5.01, 29.86], [-13.8, 3.44, 29.33], [-11.83, 3.43, 27.66], [-13.8, 4.98, 24.75], [-11.8, 5.24, 23.2], [-13.75, 3.69, 22.48], [-11.73, 3.83, 20.93], [-9.86, 5.01, 31.53], [-7.88, 5.01, 29.86], [-9.85, 3.44, 29.33], [-7.88, 3.43, 27.66], [-9.83, 5.0, 24.82], [-7.88, 5.36, 23.13], [-9.79, 3.75, 22.59], [-7.88, 3.66, 20.94], [-5.91, 5.01, 31.53], [-3.93, 5.01, 29.86], [-5.9, 3.44, 29.33], [-3.93, 3.43, 27.66], [-5.93, 5.0, 24.81], [-3.96, 5.23, 23.18], [-5.98, 3.74, 22.58], [-4.03, 3.8, 20.93], [-1.96, 5.01, 31.53], [-15.78, 5.01, 29.86], [-1.95, 3.44, 29.33], [-15.78, 3.43, 27.66], [-1.96, 4.98, 24.74], [-15.77, 5.25, 23.16], [-2.01, 3.69, 22.47], [-15.78, 3.67, 20.92]], "relaxed_positions_A": [[-12.64, 0.02, 6.87], [-12.64, 3.18, 8.1], [-11.06, 0.02, 8.01], [-11.06, 1.98, 7.98], [-11.06, 4.38, 7.97], [-12.64, 0.01, 9.26], [-12.64, 3.14, 10.02], [-12.64, 6.32, 11.21], [-11.06, 3.16, 11.21], [-11.06, 5.11, 11.2], [-11.06, 1.21, 11.21], [-12.64, 3.16, 12.43], [-12.64, 0.0, 13.18], [-12.64, 3.16, 14.39], [-11.07, 6.31, 14.4], [-11.06, 1.94, 14.4], [-11.06, 4.36, 14.37], [-12.64, 6.26, 15.63], [-12.64, 3.21, 16.32], [-12.61, 0.03, 17.62], [-11.04, 3.18, 17.52], [-11.03, 5.13, 17.63], [-11.03, 1.24, 17.47], [-12.64, 3.08, 18.72], [-9.48, 0.02, 6.87], [-9.48, 3.18, 8.1], [-7.9, 0.02, 8.01], [-7.9, 1.98, 7.98], [-7.9, 4.38, 7.97], [-9.48, 0.01, 9.26], [-9.48, 3.14, 10.02], [-9.48, 6.32, 11.21], [-7.9, 3.16, 11.21], [-7.9, 5.11, 11.2], [-7.9, 1.21, 11.21], [-9.48, 3.16, 12.43], [-9.48, 0.0, 13.18], [-9.48, 3.16, 14.38], [-7.9, 6.31, 14.39], [-7.9, 1.95, 14.39], [-7.9, 4.36, 14.36], [-9.48, 6.26, 15.59], [-9.48, 3.21, 16.3], [-9.46, 0.03, 17.51], [-7.9, 3.18, 17.5], [-7.9, 5.12, 17.58], [-7.9, 1.25, 17.42], [-9.47, 3.12, 18.7], [-6.32, 0.02, 6.87], [-6.32, 3.18, 8.1], [-4.74, 0.02, 8.01], [-4.74, 1.98, 7.98], [-4.74, 4.38, 7.97], [-6.32, 0.01, 9.26], [-6.32, 3.14, 10.02], [-6.32, 6.32, 11.21], [-4.74, 3.16, 11.21], [-4.74, 5.11, 11.2], [-4.74, 1.21, 11.21], [-6.32, 3.16, 12.43], [-6.32, 0.0, 13.18], [-6.31, 3.16, 14.38], [-4.73, 6.31, 14.4], [-4.73, 1.94, 14.4], [-4.73, 4.36, 14.37], [-6.31, 6.26, 15.59], [-6.32, 3.21, 16.3], [-6.33, 0.03, 17.52], [-4.75, 3.18, 17.52], [-4.76, 5.13, 17.63], [-4.77, 1.24, 17.48], [-6.33, 3.12, 18.7], [-3.16, 0.02, 6.87], [-3.16, 3.18, 8.1], [-1.58, 0.02, 8.01], [-1.58, 1.98, 7.98], [-1.58, 4.38, 7.97], [-3.16, 0.01, 9.26], [-3.16, 3.14, 10.02], [-3.16, 6.32, 11.21], [-1.58, 3.16, 11.21], [-1.58, 5.11, 11.2], [-1.58, 1.21, 11.21], [-3.16, 3.16, 12.43], [-3.16, 0.0, 13.18], [-3.15, 3.16, 14.39], [-1.58, 6.31, 14.41], [-1.58, 1.94, 14.41], [-1.58, 4.37, 14.38], [-3.15, 6.26, 15.63], [-3.16, 3.21, 16.32], [-3.18, 0.03, 17.62], [-1.59, 3.18, 17.54], [-1.59, 5.13, 17.7], [-1.6, 1.24, 17.53], [-3.16, 3.08, 18.72], [-0.0, 0.02, 6.87], [-0.0, 3.18, 8.1], [-14.21, 0.02, 8.01], [-14.21, 1.98, 7.98], [-14.21, 4.38, 7.97], [-0.0, 0.01, 9.26], [-0.0, 3.14, 10.02], [-15.79, 6.32, 11.21], [-14.22, 3.16, 11.21], [-14.21, 5.11, 11.2], [-14.22, 1.21, 11.21], [0.0, 3.16, 12.43], [0.0, 0.0, 13.18], [-15.79, 3.16, 14.39], [-14.22, 6.31, 14.41], [-14.22, 1.94, 14.41], [-14.22, 4.37, 14.38], [-15.79, 6.26, 15.64], [0.0, 3.22, 16.33], [-15.79, 0.04, 17.65], [-14.2, 3.18, 17.54], [-14.2, 5.13, 17.7], [-14.2, 1.24, 17.53], [-15.79, 3.01, 18.71], [-13.81, 1.84, 31.68], [-11.83, 1.84, 30.01], [-13.8, 0.27, 29.48], [-11.83, 0.26, 27.81], [-13.82, 1.87, 24.34], [-11.88, 1.77, 22.65], [-13.81, 0.15, 22.07], [-11.97, 0.53, 20.29], [-9.86, 1.84, 31.68], [-7.88, 1.84, 30.01], [-9.85, 0.27, 29.48], [-7.88, 0.26, 27.81], [-9.92, 1.72, 24.3], [-7.88, 1.67, 22.73], [-9.89, 0.05, 22.06], [-7.87, 0.47, 20.37], [-5.91, 1.84, 31.68], [-3.93, 1.84, 30.01], [-5.9, 0.27, 29.48], [-3.93, 0.26, 27.81], [-5.86, 1.75, 24.32], [-3.9, 1.77, 22.68], [-5.88, 0.05, 22.08], [-3.81, 0.51, 20.32], [-1.96, 1.84, 31.68], [-15.78, 1.84, 30.01], [-1.95, 0.27, 29.48], [-15.78, 0.26, 27.81], [-1.94, 1.87, 24.35], [-15.78, 1.8, 22.7], [-1.96, 0.16, 22.08], [-15.79, 0.5, 20.37], [-13.81, 5.0, 31.68], [-11.83, 5.0, 30.01], [-13.8, 3.43, 29.48], [-11.83, 3.42, 27.81], [-13.8, 4.99, 24.77], [-11.81, 5.29, 23.23], [-13.73, 3.76, 22.45], [-11.68, 3.88, 20.93], [-9.86, 5.0, 31.68], [-7.88, 5.0, 30.01], [-9.85, 3.43, 29.48], [-7.88, 3.42, 27.81], [-9.83, 4.92, 24.87], [-7.88, 5.32, 23.2], [-9.79, 3.73, 22.61], [-7.88, 3.65, 20.95], [-5.91, 5.0, 31.68], [-3.93, 5.0, 30.01], [-5.9, 3.43, 29.48], [-3.93, 3.42, 27.81], [-5.92, 4.94, 24.85], [-3.95, 5.27, 23.21], [-5.98, 3.73, 22.6], [-4.08, 3.83, 20.93], [-1.96, 5.0, 31.68], [-15.78, 5.0, 30.01], [-1.95, 3.43, 29.48], [-15.78, 3.42, 27.81], [-1.96, 4.99, 24.76], [-15.77, 5.35, 23.19], [-2.02, 3.75, 22.44], [-15.77, 3.86, 20.93]], "largest_force_eV_per_A": 0.061}, "notes_on_the_results": {"warnings": ["In the joined cell, through much of the slab of CuTe, some distances between neighbours have changed by about 0.4 Å beyond any strain, so it may no longer have the structure that is named."]}, "run_times": ["structure search with the learned potential PET-MAD and D3 (184 atoms): 738 s on 16 vCPUs (AMD EPYC).", "r²SCAN+rVV10 relaxation of a slab in our DFT code, 3 runs (64 to 184 atoms): 217 to 1,643 s each on 16 vCPUs (Intel Xeon).", "r²SCAN+rVV10 single point of a slab in our DFT code, 3 runs (64 to 184 atoms): 72 to 703 s each on 16 vCPUs (Intel Xeon)."]}